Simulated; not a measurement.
{"formula": "C5H5ClN2", "space_group": "P2_1/c", "property": "relaxed structure and formation energy", "method": {"name": "r²SCAN+rVV10", "program": "dft", "known_error": "On molecular and organic crystals with hydrogen in our tests, none with a Hubbard U, it put 14 formation energies 0.1 eV per atom below their measured enthalpies, and made volumes 5% too small, on average. Its competing phases and elements may have used any of our builds. Put on one zero, their energies agreed within 0.13 meV per atom in nine of ten, but about one magnetic run in fifty ended in another state."}, "notes": ["The hull is built from a list of measured and predicted phases of these elements, in the same method. Most of those were relaxed by a learned potential and then loosely by DFT, which in a few left the potential's cell as it was.", "The formation energy leaves out zero-point energy, which matters with so much hydrogen, and in our tests those of compounds rich in N–H bonds lay 0.06 to 0.19 eV per atom below their measured enthalpies.", "The cohesive energy is relative to free atoms, and not to free molecules.", "An organic compound can lie far above the hull and still keep, since its bonds change only over high barriers.", "The groups are judged by their atoms' distances, and leave out bonds to metals.", "A label such as C1 counts that element's sites, in the structure's order.", "The formation energy is relative to graphite, H₂ molecules, N₂ molecules and Cl₂ molecules.", "Our list of phases has no other structure of this formula, so none was compared.", "In a crystal of molecules, the gap in r²SCAN+rVV10 was typically 35 to 45% narrower than by G₀W₀ in our tests."], "structure": {"cell": {"a": 11.05, "b": 5.149, "c": 9.64, "beta": 89.87}, "sites": [["C", "4e", 0.1497, 0.2624, 0.2693], ["C", "4e", 0.1796, 0.5788, 0.9223], ["C", "4e", 0.2694, 0.2652, 0.2266], ["C", "4e", 0.3038, 0.5808, 0.886], ["C", "4e", 0.3485, 0.0895, 0.2888], ["H", "4e", 0.0466, 0.7098, 0.0523], ["H", "4e", 0.0846, 0.1012, 0.7266], ["H", "4e", 0.1854, 0.6257, 0.5637], ["H", "4e", 0.3015, 0.0971, 0.6502], ["H", "4e", 0.4439, 0.0867, 0.2628], ["N", "4e", 0.1056, 0.0971, 0.3637], ["N", "4e", 0.1314, 0.7469, 0.0141], ["Cl", "4e", 0.4001, 0.7066, 0.4711]], "relaxed_in": "r²SCAN+rVV10", "before_relaxation": {"source": "a measured one from the Crystallography Open Database", "space_group": "P2_1/c", "cell": {"a": 11.149, "b": 5.453, "c": 9.844, "beta": 90.58}, "sites": [["C", "4e", 0.152, 0.2431, 0.2735], ["C", "4e", 0.1825, 0.5748, 0.9237], ["C", "4e", 0.2692, 0.2404, 0.2306], ["C", "4e", 0.3035, 0.5833, 0.8855], ["C", "4e", 0.3465, 0.0728, 0.2897], ["H", "4e", 0.0613, 0.7164, 0.0385], ["H", "4e", 0.1, 0.1429, 0.7345], ["H", "4e", 0.1804, 0.6628, 0.5553], ["H", "4e", 0.2955, 0.1519, 0.664], ["H", "4e", 0.4266, 0.0667, 0.2645], ["N", "4e", 0.1085, 0.092, 0.3676], ["N", "4e", 0.1357, 0.728, 0.0172], ["Cl", "4e", 0.3988, 0.7098, 0.4658]]}}, "values": {"formation_energy_eV_per_atom": -0.093, "energy_above_hull_meV_per_atom": 277, "cohesive_energy_eV_per_atom": 4.8, "band_gap_eV": 3.08, "gap_is_direct": false, "least_direct_gap_eV": 3.26, "density_g_per_cm3": 1.56, "volume_Å3_per_atom": 10.55, "magnetic_order": "none", "covalent_groups_of_non_metals_per_formula_unit": {"C5H5ClN2": 1}, "dimensions_of_bonding": 0, "is_polar": false, "nearest_neighbours_Å": {"H–N": 1.01, "C–H": 1.08, "C–N": 1.34, "C–C": 1.37, "C–Cl": 1.73}, "neighbours": {"C1": "1 H at 1.09 Å, 1 N at 1.34 Å and 1 C at 1.38 Å (N–C–C 124°)", "C2": "2 N at 1.35 Å and 1 C at 1.42 Å", "C3 and C5": "1 H at 1.08 Å and 2 C at 1.37 to 1.39 Å (C–C–C 118 to 119°)", "C4": "2 C at 1.37 and 1.42 Å (121° apart) and 1 Cl at 1.73 Å", "H1": "1 N at 1.02 Å, facing 1 N at 1.95 Å (N–H···N 172°)", "H2, H4 and H5": "1 C at 1.08 to 1.09 Å", "H3": "1 N at 1.01 Å, with 1 Cl to the side at 2.57 Å (N–H···Cl 106°)", "N1": "2 C at 1.34 and 1.35 Å (120° apart)", "N2": "2 H at 1.01 and 1.02 Å (120° apart) and 1 C at 1.35 Å", "Cl": "1 C at 1.73 Å"}, "lowest_mixture_of_other_formulas": [{"formula": "NH4Cl", "space_group": "P-43m", "share_of_atoms": 0.462, "formation_energy_eV_per_atom": -0.706, "structure_is_from": "the Materials Project"}, {"formula": "C", "share_of_atoms": 0.346}, {"formula": "C3H6N6", "space_group": "P2_1/c", "share_of_atoms": 0.192, "formation_energy_eV_per_atom": -0.23}], "energy_above_that_mixture_meV_per_atom": 277}, "measured": ["Measured at an unlisted temperature: a = 11.149 Å, b = 5.453 Å, c = 9.844 Å and β = 90.58° (Hu et al., Acta Crystallographica E, 2011; COD 2230214). The relaxed volume is 8.3% smaller. In the measured cell, the relaxed fractional coordinates put every atom but H within 0.15 Å of its measured place, and every H within 0.34 Å. A measured place of H is often rough, above all where it was found with X-rays, which hardly see H and put it too near the atom that it is bonded to.", "Measured: volume 10.39 Å³/atom (100 K, diffraction).", "Measured: volume 11.51 Å³/atom (296 K, diffraction)."], "notes_on_the_results": {"notes": ["DFT reaches this structure both by itself and after a learned potential has taken the relaxation's first steps. No distortion of lower symmetry was looked for, except any that an order of spins or orbitals brings, so the crystal may be unstable against one.", "Its volume ends 8% smaller than in the measured structure from which it began. The calculation leaves out thermal and zero-point expansion.", "The strongest bonds, judged by their lengths, form separate C₅H₅N₂Cl groups, and the shortest contact between those is H–N at 1.95 Å. Between atoms other than H it is N–N at 2.97 Å.", "The relaxed crystal is itself among the listed phases, and the Materials Project or the COD lists a sample in its space group.", "No moments survive from a start with parallel spins.", "The band gap is indirect, from the zone-boundary point k = (0.5, 0, 0) to a point near k = (0.47, 0.46, 0). The least direct gap lies at a point near k = (0.49, 0.39, 0.02). Here k is in the reciprocal axes of the conventional cell."]}, "run_times": {"relaxation_and_ground_state": ["The learned potential PET-MAD, first guess at the structure, which DFT may not use (52 atoms): 39 s on 4 vCPUs (AMD EPYC).", "r²SCAN+rVV10 single point, 2 runs (52 atoms, 16 k-points, spin-polarised): 11 to 12 s each on 16 vCPUs (AMD EPYC).", "r²SCAN+rVV10 relaxation, 5 runs (52 atoms): from 10 s (16 k-points, 2 steps) to 21 s (16 k-points, 13 steps) on 16 vCPUs (AMD EPYC), summing to 79 s.", "r²SCAN+rVV10 single point with band energies, 3 runs (52 atoms, 16 k-points): from 13 s (bands at 57 k-points) to 17 s (bands at 49 k-points) on 16 vCPUs (AMD EPYC), summing to 45 s.", "Together these used 42 vCPU-minutes."]}}